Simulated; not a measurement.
{"material": "Pd(111) on MgAl₂O₄(001) (spinel structure)", "family": "metal films on oxides and halides", "design": {"metal": "Pd(111)", "substrate": "MgAl2O4(001)"}, "interface": "Pd(111) on MgAl₂O₄(001) (spinel structure)", "metal_structure": "fcc", "model": "A clean film on a clean face, at 0 K. It is strained to a common cell with at least six of its atoms to a layer, and never to a smaller one or a multiple of that, even where the two lattices match, so it usually meets the face at many different sites. The work of adhesion is the work to part them, or twice the metal's surface energy if that is less. The contact angle follows from it by the Young–Dupré equation.", "method": "r²SCAN+rVV10 with PAW at 450 eV, in the DFT code. The learned potential PET-MAD searched for the face's reconstruction and the film's placing, and DFT relaxed the lowest that it found, with the ceramic's lower half held and the film's outer layers rigid. There is no dipole correction. Each material's crystal and surface energy, and an insulator's band edges, were calculated once beforehand, and aren't among this design's timed runs.", "check_against_measurements": {"summary": "The work of adhesion was compared with published wetting, mostly read at second hand (Harding 1970, Ogino 1973, Li 1992, Gladkikh 2015, and others). Nearly all is of liquid drops, whose works were divided by 0.78, the median ratio of the liquids' measured tensions to the calculated surface energies. On 46 pairs, changes were 0.73 J/m² off, against 0.84 for predicting none, but changes of substrate alone were no better than predicting none, and Fe, Co and Ni on silica came out about 1 J/m² too low. So the least change is supported only for a change of metal. A single contact angle, fitted to all pairs, does better, at 0.60. Pairs that reacted in the laboratory were left out, though some are allowed here, such as Ti on MgO. The angle was not scored, and the height and the barrier are unchecked. Three pairs that were found later, on Y₂O₃ and BaTiO₃, were missed by 0.4 to 0.6 J/m², and leave those figures nearly as they are. Only 16 of the listed crystals were compared, so the rest are unchecked, as are films of Sb, Bi and compounds.", "properties": {"work of adhesion": {"bar": "missed, with an error in a change of 0.73 J/m² where at most 0.45 was allowed, and 73% of signs right where 80% were needed", "least_change_taken_as_resolved": "0.8 J/m²"}}, "failed": {"a work of adhesion's change between two substrates": "an error in a change of 0.68 J/m², against a bar of 0.45 and 0.60 for predicting no change"}}, "known_limit": "The work to part is the strained film's, while the metal's surface energy is the unstrained one. The contact angle, the cap on the work of adhesion and any interface energy therefore mix the two, and may be biased where the strain changes the film's area by over 5%, as it does in this cell. The size of that bias wasn't calculated.", "warnings": ["This face is polar, so half of its outermost plane was moved to the slab's other side. A real one may be compensated otherwise."], "work_of_adhesion_J_per_m2": 0.95, "work_to_part_J_per_m2": 0.95, "work_to_part_before_sides_relax_J_per_m2": 1.05, "work_to_part_by_PET_MAD_J_per_m2": 0.59, "contact_angle_degrees": 120, "metal_surface_energy_J_per_m2": 1.89, "ceramic_surface_energy_mean_of_both_faces_J_per_m2": 1.57, "first_layer_above_highest_ceramic_atom_angstrom": 2.41, "first_layer_to_nearest_ceramic_atom": {"Pd–Mg": {"least_angstrom": 2.79, "mean_angstrom": 3.49}, "Pd–O": {"least_angstrom": 2.31, "mean_angstrom": 2.81}, "Pd–Al": {"least_angstrom": 2.74, "mean_angstrom": 3.22}}, "in_the_top_angstrom_of_a_cell_of_the_bare_face": "8 O, 3 Mg and 4 Al", "area_angstrom2": 130.2, "film_principal_strains": [0.0139, -0.0673], "angle_as_laid_between_film_shortest_in_plane_bond_and_face_shortest_repeat_degrees": 0.0, "k_mesh": [3, 2, 1], "electron_barrier_with_HSE06_edges_eV": 3.94, "ceramic_HSE06_gap_on_its_mesh_eV": 7.25, "barrier_range_over_the_middle_atoms_eV": 0.54, "barrier_definition": "The bulk's HSE06 conduction edge, lined up on the electrostatic potential at the slab's middle atoms, less the slab's r²SCAN+rVV10 Fermi level. The range is the span of those atoms' line-ups. That span is between single sites of a thin, relaxed slab, and isn't the mean's error. In 173 test designs the innermost atoms alone moved the mean by at most about 0.25 eV.", "bulk_HSE06_and_r2SCAN_edges_seconds_on_16_CPUs": 7, "structure_relaxed_by_PET_MAD": {"cell_angstrom": [[5.706, 5.706, 0.0], [-11.412, 11.412, 0.0], [0.0, 0.0, 26.68]], "elements": ["Mg", "Mg", "O", "O", "O", "O", "O", "O", "O", "O", "Al", "Al", "Al", "Al", "Al", "Al", "Al", "Al", "O", "O", "O", "O", "O", "O", "O", "O", "Mg", "Mg", "Mg", "Mg", "O", "O", "O", "O", "O", "O", "O", "O", "Al", "Al", "Al", "Al", "Al", "Al", "Al", "Al", "O", "O", "O", "O", "O", "O", "O", "O", "Mg", "Mg", "Mg", "Mg", "O", "O", "O", "O", "O", "O", "O", "O", "Al", "Al", "Al", "Al", "Al", "Al", "Al", "Al", "O", "O", "O", "O", "O", "O", "O", "O", "Mg", "Mg", "Mg", "Mg", "O", "O", "O", "O", "O", "O", "O", "O", "Al", "Al", "Al", "Al", "Al", "Al", "Al", "Al", "O", "O", "O", "O", "O", "O", "O", "O", "Mg", "Mg", "Pd", "Pd", "Pd", "Pd", "Pd", "Pd", "Pd", "Pd", "Pd", "Pd", "Pd", "Pd", "Pd", "Pd", "Pd", "Pd", "Pd", "Pd", "Pd", "Pd", "Pd", "Pd", "Pd", "Pd", "Pd", "Pd", "Pd", "Pd", "Pd", "Pd", "Pd", "Pd", "Pd", "Pd", "Pd", "Pd", "Pd", "Pd", "Pd", "Pd", "Pd", "Pd", "Pd", "Pd", "Pd", "Pd", "Pd", "Pd", "Pd", "Pd", "Pd", "Pd", "Pd", "Pd", "Pd", "Pd", "Pd", "Pd", "Pd", "Pd", "Pd", "Pd", "Pd", "Pd", "Pd", "Pd", "Pd", "Pd", "Pd", "Pd", "Pd", "Pd", "Pd", "Pd", "Pd", "Pd", "Pd", "Pd", "Pd", "Pd", "Pd", "Pd", "Pd", "Pd"], "positions_angstrom": [[-1.418, 1.421, 5.718], [-7.124, 7.127, 5.718], [-0.004, 11.315, 5.502], [-5.71, 17.021, 5.502], [0.004, 5.427, 5.536], [-5.702, 11.133, 5.536], [-0.007, 8.838, 5.535], [-5.713, 14.544, 5.535], [0.0, 2.95, 5.5], [-5.706, 8.656, 5.5], [-7.097, 15.674, 5.802], [-1.391, 9.968, 5.802], [-1.378, 4.291, 5.783], [-7.084, 9.997, 5.783], [1.39, 4.299, 5.802], [-4.316, 10.005, 5.802], [1.378, 9.973, 5.784], [-4.329, 15.679, 5.784], [2.936, 5.534, 5.738], [-2.77, 11.24, 5.738], [-2.94, 5.535, 5.719], [-8.646, 11.241, 5.719], [2.767, 3.025, 5.738], [-2.94, 8.731, 5.738], [-2.769, 3.024, 5.719], [-8.475, 8.73, 5.719], [-0.001, 7.133, 6.464], [-5.707, 12.839, 6.464], [1.419, 1.432, 5.716], [-4.287, 7.138, 5.716], [1.6, 4.295, 7.634], [-4.106, 10.001, 7.634], [-4.114, 4.265, 7.608], [-9.82, 9.971, 7.608], [4.105, 4.264, 7.634], [-1.601, 9.97, 7.634], [-1.593, 4.294, 7.608], [-7.299, 10.0, 7.608], [-8.536, 14.266, 7.757], [-2.83, 8.56, 7.757], [2.826, 8.565, 7.715], [-2.88, 14.271, 7.715], [-2.826, 5.7, 7.714], [-8.533, 11.407, 7.714], [2.828, 5.705, 7.757], [-2.878, 11.411, 7.757], [-1.541, 7.128, 7.762], [-7.247, 12.835, 7.762], [4.064, 7.136, 7.731], [-1.642, 12.842, 7.731], [-4.065, 7.128, 7.731], [-9.771, 12.834, 7.731], [1.539, 7.137, 7.762], [-4.167, 12.843, 7.762], [-0.0, 9.986, 8.686], [-5.706, 15.692, 8.686], [-0.0, 4.28, 8.686], [-5.706, 9.986, 8.686], [-2.848, 8.344, 9.637], [-8.556, 14.052, 9.65], [2.853, 8.443, 9.603], [-2.862, 14.148, 9.591], [-2.842, 5.822, 9.596], [-8.558, 11.531, 9.598], [2.845, 5.918, 9.651], [-2.855, 11.625, 9.634], [-9.991, 12.817, 9.623], [-4.286, 7.116, 9.606], [1.416, 7.157, 9.658], [-4.285, 12.856, 9.648], [-1.419, 7.115, 9.654], [-7.12, 12.812, 9.65], [-1.42, 1.445, 9.626], [-7.127, 7.152, 9.607], [-0.024, 2.698, 9.79], [-5.724, 8.387, 9.739], [0.023, 8.395, 9.786], [-5.696, 14.105, 9.79], [-0.02, 5.859, 9.809], [-5.726, 11.577, 9.77], [0.016, 0.163, 9.78], [-5.681, 5.877, 9.746], [2.852, 5.726, 11.698], [-2.835, 11.412, 11.675], [-2.852, 4.288, 10.839], [-8.557, 9.977, 10.832], [-1.278, 7.215, 11.63], [-6.965, 12.889, 11.633], [-1.274, 1.351, 11.609], [-6.978, 7.077, 11.583], [1.277, 1.493, 11.609], [-4.439, 7.206, 11.597], [1.273, 7.078, 11.633], [-4.425, 12.757, 11.61], [-0.044, 5.726, 11.671], [-5.718, 11.367, 11.621], [-5.657, 17.106, 11.659], [0.028, 11.406, 11.604], [0.025, 8.611, 11.643], [-5.658, 14.252, 11.645], [-0.045, 2.854, 11.664], [-5.737, 8.582, 11.594], [1.314, 4.283, 11.896], [-4.394, 9.984, 11.778], [1.193, 10.015, 11.826], [-4.526, 15.672, 11.818], [-1.306, 9.997, 11.78], [-7.031, 15.662, 11.894], [-1.187, 4.302, 11.872], [-6.888, 9.979, 11.802], [-2.866, 8.568, 11.671], [2.86, 2.811, 11.695], [-4.266, 21.41, 14.164], [-8.065, 17.638, 14.415], [-10.801, 18.145, 14.282], [-6.162, 19.504, 14.342], [-8.912, 20.04, 14.347], [-11.638, 20.584, 14.355], [-14.329, 21.146, 14.38], [-7.02, 21.923, 14.162], [-9.736, 22.48, 14.252], [-12.423, 23.054, 14.334], [-15.128, 23.62, 14.345], [-17.847, 24.156, 14.269], [-7.817, 24.385, 14.272], [-10.524, 24.941, 14.281], [-13.224, 25.506, 14.286], [-15.919, 26.082, 14.21], [-7.228, 15.223, 14.163], [-11.313, 27.402, 14.326], [-14.018, 27.953, 14.331], [-5.336, 17.098, 14.39], [-3.441, 18.961, 14.34], [-2.98, 20.554, 16.537], [-6.799, 16.729, 16.669], [-9.54, 17.266, 16.634], [-4.896, 18.643, 16.673], [-7.626, 19.183, 16.677], [-10.348, 19.715, 16.646], [-13.065, 20.248, 16.654], [-5.704, 21.082, 16.572], [-8.423, 21.624, 16.595], [-11.152, 22.165, 16.642], [-13.887, 22.709, 16.661], [-16.604, 23.256, 16.632], [-6.534, 23.506, 16.58], [-9.248, 24.051, 16.594], [-11.974, 24.603, 16.62], [-14.694, 25.161, 16.616], [-17.392, 25.712, 16.551], [-10.078, 26.498, 16.647], [-12.784, 27.051, 16.634], [-15.482, 27.604, 16.653], [-13.587, 29.515, 16.642], [-7.465, 13.916, 18.933], [-5.563, 15.818, 18.933], [-8.28, 16.362, 18.933], [-3.661, 17.72, 18.933], [-6.378, 18.264, 18.933], [-9.096, 18.807, 18.933], [-11.813, 19.351, 18.933], [-4.476, 20.166, 18.933], [-7.194, 20.709, 18.933], [-9.911, 21.253, 18.933], [-12.628, 21.796, 18.933], [-15.345, 22.34, 18.933], [-5.292, 22.611, 18.933], [-8.009, 23.155, 18.933], [-10.726, 23.698, 18.933], [-13.443, 24.242, 18.933], [-16.16, 24.785, 18.933], [-8.824, 25.6, 18.933], [-11.541, 26.144, 18.933], [-14.258, 26.687, 18.933], [-12.356, 28.589, 18.933], [-4.114, 21.615, 21.18], [-7.918, 17.811, 21.18], [-10.635, 18.354, 21.18], [-6.016, 19.713, 21.18], [-8.733, 20.256, 21.18], [-11.45, 20.8, 21.18], [-14.168, 21.343, 21.18], [-6.831, 22.158, 21.18], [-9.548, 22.702, 21.18], [-12.266, 23.245, 21.18], [-14.983, 23.789, 21.18], [-17.7, 24.332, 21.18], [-7.646, 24.604, 21.18], [-10.364, 25.147, 21.18], [-13.081, 25.691, 21.18], [-15.798, 26.234, 21.18], [-7.103, 15.366, 21.18], [-11.179, 27.593, 21.18], [-13.896, 28.136, 21.18], [-5.201, 17.268, 21.18], [-3.299, 19.17, 21.18]]}, "structure_relaxed_by_DFT": {"cell_angstrom": [[5.706, 5.706, 0.0], [-11.412, 11.412, 0.0], [0.0, 0.0, 26.68]], "elements": ["Mg", "Mg", "O", "O", "O", "O", "O", "O", "O", "O", "Al", "Al", "Al", "Al", "Al", "Al", "Al", "Al", "O", "O", "O", "O", "O", "O", "O", "O", "Mg", "Mg", "Mg", "Mg", "O", "O", "O", "O", "O", "O", "O", "O", "Al", "Al", "Al", "Al", "Al", "Al", "Al", "Al", "O", "O", "O", "O", "O", "O", "O", "O", "Mg", "Mg", "Mg", "Mg", "O", "O", "O", "O", "O", "O", "O", "O", "Al", "Al", "Al", "Al", "Al", "Al", "Al", "Al", "O", "O", "O", "O", "O", "O", "O", "O", "Mg", "Mg", "Mg", "Mg", "O", "O", "O", "O", "O", "O", "O", "O", "Al", "Al", "Al", "Al", "Al", "Al", "Al", "Al", "O", "O", "O", "O", "O", "O", "O", "O", "Mg", "Mg", "Pd", "Pd", "Pd", "Pd", "Pd", "Pd", "Pd", "Pd", "Pd", "Pd", "Pd", "Pd", "Pd", "Pd", "Pd", "Pd", "Pd", "Pd", "Pd", "Pd", "Pd", "Pd", "Pd", "Pd", "Pd", "Pd", "Pd", "Pd", "Pd", "Pd", "Pd", "Pd", "Pd", "Pd", "Pd", "Pd", "Pd", "Pd", "Pd", "Pd", "Pd", "Pd", "Pd", "Pd", "Pd", "Pd", "Pd", "Pd", "Pd", "Pd", "Pd", "Pd", "Pd", "Pd", "Pd", "Pd", "Pd", "Pd", "Pd", "Pd", "Pd", "Pd", "Pd", "Pd", "Pd", "Pd", "Pd", "Pd", "Pd", "Pd", "Pd", "Pd", "Pd", "Pd", "Pd", "Pd", "Pd", "Pd", "Pd", "Pd", "Pd", "Pd", "Pd", "Pd"], "positions_angstrom": [[-1.418, 1.421, 5.718], [-7.124, 7.127, 5.718], [-0.004, 11.315, 5.502], [-5.71, 17.021, 5.502], [0.004, 5.427, 5.536], [-5.702, 11.133, 5.536], [-0.007, 8.838, 5.535], [-5.713, 14.544, 5.535], [0.0, 2.95, 5.5], [-5.706, 8.656, 5.5], [-7.097, 15.674, 5.802], [-1.391, 9.968, 5.802], [-1.378, 4.291, 5.783], [-7.084, 9.997, 5.783], [1.39, 4.299, 5.802], [-4.316, 10.005, 5.802], [1.378, 9.973, 5.784], [-4.329, 15.679, 5.784], [2.936, 5.534, 5.738], [-2.77, 11.24, 5.738], [-2.94, 5.535, 5.719], [-8.646, 11.241, 5.719], [2.767, 3.025, 5.738], [-2.94, 8.731, 5.738], [-2.769, 3.024, 5.719], [-8.475, 8.73, 5.719], [-0.001, 7.133, 6.464], [-5.707, 12.839, 6.464], [1.419, 1.432, 5.716], [-4.287, 7.138, 5.716], [1.6, 4.295, 7.634], [-4.106, 10.001, 7.634], [-4.114, 4.265, 7.608], [-9.82, 9.971, 7.608], [4.105, 4.264, 7.634], [-1.601, 9.97, 7.634], [-1.593, 4.294, 7.608], [-7.299, 10.0, 7.608], [-8.536, 14.266, 7.757], [-2.83, 8.56, 7.757], [2.826, 8.565, 7.715], [-2.88, 14.271, 7.715], [-2.826, 5.7, 7.714], [-8.533, 11.407, 7.714], [2.828, 5.705, 7.757], [-2.878, 11.411, 7.757], [-1.541, 7.128, 7.762], [-7.247, 12.835, 7.762], [4.064, 7.136, 7.731], [-1.642, 12.842, 7.731], [-4.065, 7.128, 7.731], [-9.771, 12.834, 7.731], [1.539, 7.137, 7.762], [-4.167, 12.843, 7.762], [0.0, 9.986, 8.686], [-5.706, 15.692, 8.686], [0.0, 4.28, 8.686], [-5.706, 9.986, 8.686], [-2.851, 8.343, 9.637], [-8.555, 14.051, 9.647], [2.85, 8.442, 9.603], [-2.862, 14.148, 9.594], [-2.846, 5.823, 9.598], [-8.557, 11.531, 9.599], [2.844, 5.918, 9.649], [-2.857, 11.626, 9.634], [-9.993, 12.818, 9.617], [-4.288, 7.115, 9.603], [1.415, 7.155, 9.653], [-4.286, 12.857, 9.647], [-1.422, 7.113, 9.651], [-7.123, 12.813, 9.646], [-1.423, 1.445, 9.619], [-7.13, 7.152, 9.604], [-0.023, 2.694, 9.777], [-5.726, 8.386, 9.738], [0.019, 8.393, 9.779], [-5.696, 14.102, 9.782], [-0.02, 5.861, 9.797], [-5.726, 11.578, 9.766], [0.014, 0.165, 9.767], [-5.685, 5.88, 9.741], [2.852, 5.726, 11.687], [-2.841, 11.412, 11.666], [-2.854, 4.287, 10.841], [-8.561, 9.98, 10.835], [-1.28, 7.211, 11.62], [-6.966, 12.893, 11.626], [-1.272, 1.348, 11.598], [-6.979, 7.071, 11.583], [1.272, 1.496, 11.601], [-4.446, 7.206, 11.596], [1.264, 7.075, 11.624], [-4.431, 12.757, 11.608], [-0.042, 5.712, 11.647], [-5.723, 11.37, 11.608], [-5.664, 17.103, 11.634], [0.022, 11.402, 11.591], [0.019, 8.606, 11.626], [-5.668, 14.266, 11.628], [-0.046, 2.856, 11.641], [-5.741, 8.58, 11.588], [1.313, 4.282, 11.876], [-4.398, 9.983, 11.775], [1.182, 10.012, 11.812], [-4.533, 15.676, 11.804], [-1.313, 9.994, 11.766], [-7.034, 15.664, 11.867], [-1.184, 4.297, 11.854], [-6.885, 9.978, 11.795], [-2.868, 8.564, 11.664], [2.852, 2.82, 11.679], [-4.288, 21.393, 14.183], [-8.08, 17.615, 14.393], [-10.821, 18.131, 14.262], [-6.179, 19.483, 14.323], [-8.926, 20.015, 14.316], [-11.654, 20.571, 14.317], [-14.347, 21.129, 14.346], [-7.044, 21.902, 14.181], [-9.752, 22.449, 14.238], [-12.441, 23.026, 14.307], [-15.149, 23.595, 14.319], [-17.868, 24.133, 14.252], [-7.833, 24.368, 14.256], [-10.537, 24.913, 14.267], [-13.242, 25.476, 14.272], [-15.937, 26.053, 14.228], [-7.251, 15.197, 14.177], [-11.328, 27.376, 14.299], [-14.038, 27.925, 14.31], [-5.353, 17.068, 14.358], [-3.466, 18.938, 14.313], [-2.984, 20.535, 16.521], [-6.802, 16.721, 16.637], [-9.542, 17.259, 16.604], [-4.891, 18.628, 16.639], [-7.622, 19.174, 16.642], [-10.342, 19.706, 16.612], [-13.062, 20.242, 16.62], [-5.708, 21.071, 16.554], [-8.425, 21.615, 16.569], [-11.145, 22.155, 16.605], [-13.879, 22.698, 16.622], [-16.601, 23.242, 16.598], [-6.538, 23.503, 16.556], [-9.25, 24.049, 16.575], [-11.971, 24.596, 16.594], [-14.689, 25.147, 16.595], [-17.397, 25.695, 16.539], [-10.078, 26.493, 16.618], [-12.783, 27.04, 16.603], [-15.484, 27.589, 16.621], [-13.587, 29.496, 16.61], [-7.454, 13.934, 18.896], [-5.552, 15.836, 18.896], [-8.27, 16.38, 18.896], [-3.65, 17.738, 18.896], [-6.368, 18.282, 18.896], [-9.085, 18.825, 18.896], [-11.802, 19.368, 18.896], [-4.466, 20.184, 18.896], [-7.183, 20.727, 18.896], [-9.9, 21.27, 18.896], [-12.617, 21.814, 18.896], [-15.334, 22.357, 18.896], [-5.281, 22.629, 18.896], [-7.998, 23.172, 18.896], [-10.715, 23.716, 18.896], [-13.432, 24.259, 18.896], [-16.149, 24.803, 18.896], [-8.813, 25.618, 18.896], [-11.53, 26.161, 18.896], [-14.247, 26.705, 18.896], [-12.345, 28.607, 18.896], [-4.103, 21.633, 21.143], [-7.907, 17.829, 21.143], [-10.624, 18.372, 21.143], [-6.005, 19.731, 21.143], [-8.722, 20.274, 21.143], [-11.44, 20.818, 21.143], [-14.157, 21.361, 21.143], [-6.82, 22.176, 21.143], [-9.538, 22.72, 21.143], [-12.255, 23.263, 21.143], [-14.972, 23.806, 21.143], [-17.689, 24.35, 21.143], [-7.636, 24.622, 21.143], [-10.353, 25.165, 21.143], [-13.07, 25.708, 21.143], [-15.787, 26.252, 21.143], [-7.092, 15.383, 21.143], [-11.168, 27.61, 21.143], [-13.885, 28.154, 21.143], [-5.19, 17.285, 21.143], [-3.288, 19.187, 21.143]]}, "run_times": ["search of a film's placings with PET-MAD (196 atoms): 87 s on 16 vCPUs (AMD EPYC).", "r²SCAN+rVV10 relaxation of a slab, 5 runs (84 to 196 atoms): 47 to 532 s each on 16 vCPUs (AMD EPYC, Intel Xeon).", "r²SCAN+rVV10 levels of a slab (196 atoms): 159 s on 16 vCPUs (AMD EPYC)."]}